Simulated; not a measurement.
{"material": "amorphous B₄₄Ge₃₆Si₂₀ oxide", "nominal_atomic_percent": {"B": 15.83, "Ge": 12.95, "O": 64.03, "Si": 7.19}, "how_its_cells_were_made": "The learned potential PET-MAD-S 1.6 cooled 6 melts of about 100 atoms (starting temperature 3400 to 4000 K) at 94 to 110 K/ps, with its pressure corrected to DFT's, to 45% of their starting temperature, and then to 300 K in a few ps. VASP, in r²SCAN+rVV10 without spin, then relaxed each glass's atoms and volume at 0 K. Springs kept the hot anions from pairing. So fast a quench leaves more disorder than a real glass has, and the composition may really crystallise or unmix.", "cell": "Number 3 of 6. One cell's values scatter about the glass's.", "atoms_in_the_cell": {"B": 16, "Ge": 13, "O": 64, "Si": 7}, "structure": {"method": "A learned potential's quench, last relaxed in r²SCAN+rVV10 by our DFT code.", "cubic_cell_side_angstrom": 11.39, "positions_angstrom": {"B": [[3.2, 1.18, 11.08], [4.38, 7.05, 7.16], [7.33, 9.69, 7.41], [2.27, 2.06, 6.0], [2.68, 8.31, 5.82], [5.93, 5.59, 10.39], [6.25, 2.38, 6.97], [2.26, 7.34, 1.59], [3.07, 3.63, 7.8], [10.85, 11.06, 6.53], [4.93, 7.83, 9.49], [0.06, 5.57, 9.23], [1.48, 5.42, 7.45], [5.03, 7.73, 4.05], [3.58, 11.2, 9.04], [4.0, 3.38, 2.68]], "Ge": [[10.02, 3.19, 9.61], [3.92, 10.34, 3.23], [4.16, 3.63, 10.33], [6.48, 5.09, 6.22], [1.22, 9.15, 3.6], [4.69, 8.76, 0.7], [9.77, 5.54, 0.05], [10.5, 3.53, 2.65], [0.63, 2.2, 0.37], [7.66, 7.79, 5.52], [8.34, 1.46, 4.08], [5.89, 5.22, 3.22], [7.22, 6.78, 1.11]], "O": [[3.79, 0.23, 10.31], [3.49, 2.9, 8.88], [0.78, 6.26, 8.29], [5.53, 1.93, 5.89], [5.8, 6.84, 9.86], [6.71, 1.66, 3.55], [8.7, 8.6, 4.39], [6.48, 5.46, 0.23], [1.9, 1.04, 0.12], [1.75, 6.07, 1.54], [7.84, 8.48, 7.12], [3.5, 7.54, 1.04], [1.04, 5.05, 6.22], [9.05, 2.84, 3.31], [3.03, 3.04, 6.59], [6.05, 8.02, 4.91], [4.35, 7.87, 8.26], [10.76, 0.95, 6.99], [5.31, 6.06, 7.06], [3.97, 2.28, 0.05], [8.88, 11.24, 3.64], [4.38, 10.29, 1.52], [4.64, 11.02, 8.2], [10.19, 4.88, 1.6], [10.97, 9.68, 3.64], [4.84, 11.39, 4.22], [10.79, 1.93, 10.54], [8.97, 4.23, 10.56], [2.58, 0.75, 6.14], [2.76, 3.71, 2.21], [0.01, 4.34, 3.9], [1.64, 8.11, 4.94], [7.89, 6.08, 5.86], [0.62, 10.38, 6.63], [3.42, 7.2, 6.19], [5.56, 4.44, 9.73], [4.63, 8.87, 10.35], [7.35, 5.99, 2.68], [1.13, 3.86, 0.18], [2.34, 10.99, 8.51], [7.2, 10.26, 8.68], [11.26, 4.24, 8.93], [5.09, 4.07, 2.19], [9.78, 10.44, 5.94], [8.8, 6.96, 0.4], [2.21, 10.61, 3.49], [8.45, 1.68, 5.83], [1.47, 8.32, 2.1], [6.06, 4.35, 4.7], [3.43, 4.95, 11.21], [6.66, 10.53, 6.51], [2.65, 4.92, 8.0], [1.19, 2.47, 5.28], [6.71, 3.66, 7.18], [6.48, 1.5, 8.0], [9.13, 2.48, 8.31], [10.36, 3.44, 6.17], [6.29, 8.24, 1.26], [3.01, 9.54, 6.32], [11.01, 6.18, 10.37], [4.11, 8.69, 3.75], [4.75, 6.52, 3.5], [4.12, 2.41, 3.63], [11.32, 2.14, 1.96]], "Si": [[9.66, 2.14, 6.81], [9.58, 9.98, 4.4], [5.31, 1.54, 4.34], [0.33, 3.86, 5.4], [2.16, 10.78, 6.9], [6.17, 11.32, 7.9], [2.31, 4.67, 0.97]]}}, "density": {"method": "The volume that VASP's r²SCAN+rVV10 gave after the learned potential's quench.", "known_error": "It was 4% from the measured density (root mean square) in 45 oxide glasses and dense films.", "g_per_cm3": 2.63}, "thermal_conductivity": {"method": "Calculated by the harmonic theory of Allen and Feldman, in r²SCAN+rVV10 without spin, by our plane-wave PAW DFT code. That relaxed the cell's atoms again at its volume, to 0.003 eV/Å, and found its force constants by perturbation theory, at 500 eV and Γ. They were interpolated to 4×4×4 wavevectors, with the long-ranged forces of the Born charges. A mode's diffusivity sums its couplings to the others by the heat flux, and we gave that sum's delta function a Gaussian's standard deviation of 1.6 meV, which is four spacings of the lower half of the modes. The modes have Bose–Einstein statistics, and the structure is frozen at every temperature. Anharmonicity, the long free paths of sound waves, any electrons' heat and a film's interfaces are left out.", "known_error": "It usually reads low, and it failed its check on films. For about 55 bulk oxide glasses at room temperature, it gave a median 0.8 of the measured value, and 0.65 to 1.1 for eight in ten. About a quarter of those were measured as diffusivities, which we multiplied by our own heat capacities. For 19 oxide and nitride films the median was 0.8 too, but that range was 0.5 to 1.6, and it predicted the changes between one laboratory's films no better than assuming none. In–Zn and In–Ga–Zn oxides read 0.45 to 0.75, and no oxide of Hf or Zr could be checked. Other temperatures are nearly unchecked, and the cold values can be much lower still, as Si₃N₄'s was at 100 K.", "at_300_k_w_per_m_k": 0.448, "along_x_y_and_z_at_300_k_w_per_m_k": [0.421, 0.43, 0.495], "by_temperature_w_per_m_k": {"100 K": 0.278, "150 K": 0.348, "200 K": 0.392, "250 K": 0.424, "300 K": 0.448, "400 K": 0.486, "500 K": 0.512, "600 K": 0.531}}, "dielectric_response": {"method": "Perturbation theory in r²SCAN+rVV10 by our DFT code, on a shifted 2×2×2 mesh, with the ions' part from the harmonic modes at Γ. One soft mode can dominate that part in a cell.", "known_error": "These weren't themselves checked against measurements. In 356 oxide cells both constants were a median 2% above those of a method in VASP, whose static constant erred by about 25% against measured oxides. That one was 1.6 to 1.8 times too high for five of nine films with much La or Zr, and only 0.4 to 0.6 of the four highest measured constants, those of Nb₂O₅, SrTa₂O₆, LaLuO₃ and a bismuth borate.", "electronic_dielectric_constant": 2.27, "static_dielectric_constant": 4.07, "mean_born_charges_e": {"B": 2.22, "Ge": 3.14, "O": -1.55, "Si": 3.25}}, "run_times": ["r²SCAN+rVV10 relaxation, perturbation theory with a field and Allen–Feldman sums in our DFT code (100 atoms): 697 s on 16 vCPUs (AMD EPYC)."]}